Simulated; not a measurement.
{"material": "amorphous SiO₂/largely crystalline HfO₂ with an oxide layer of 75% P and 25% Ta", "family": "dipole layers between amorphous silica and largely crystalline hafnia", "design": {"dopant": "Ta", "codopant": "P", "share": 75}, "added_cations_1e14_per_cm2": {"P": 5.44, "Ta": 1.81}, "method": "Learned potentials made this structure. NEP89 quenched the two films, and PET-MAD relaxed them, and then, with every mass set to 25 u, melted the middle of the stack at 5000 K, held it at 3200 K for 4.5 ps, cooled it to 1400 K in 9 ps and then to 100 K, and relaxed it. r²SCAN at 500 eV (PAW, Γ point, dipole correction) then relaxed it for up to 12 steps, towards 0.12 eV/Å. Atoms tagged 0 stayed where the potentials put them, and those tagged 2 moved as one body. The undoped stacks' and crystalline oxides' values were calculated beforehand in the DFT code, with the same PAW files. A threshold shift is the vacuum step of a blank, which is the same stack with a layer of HfO₂, less this stack's. In trials with P alone, no chain of bonds joined the silica to the hafnia in 3 of 16 cells. The shift of such a cell is that of two separate faces with the oxide between them, and not of a bonded gate stack.", "check_against_measurements": "This method missed its check: for six elements, differences between mean shifts were 0.32 V off, where 0.25 was allowed and predicting no change gives 0.44. That supports a large change's direction, and not its size. The other quantities are unchecked.", "limits": "There is no silicon channel, gate metal or fixed charge, and the layer was put at the interface by hand. The potentials have no explicit long-range electrostatics. PET-MAD's energies favour large dipoles more than r²SCAN's do, so it probably exaggerates differences between layers. The slab's free faces can set its gap. The melt's height is fixed by an assumed volume for each oxide, which the added thickness mostly repeats.", "note": "This is one small glass. Its step scatters from glass to glass by 0.6 to 1.2 V, depending on the layer, so only the mean of many is a prediction. A state's shares are as the DFT code divides it among the atoms, and another division would give other shares.", "zero_of_the_shifts": "The blank only adds HfO₂ to HfO₂, which should shift nothing, yet its vacuum step lies 0.26 ± 0.05 V from that of the stack with no layer, for an unknown cause. So the zero of these shifts is unsure by about that much, and those from the blank were mostly more negative than the measured ones.", "r2SCAN": {"vacuum_step_hafnia_less_silica_eV": -0.551, "slab_gap_eV": 3.974, "highest_filled_state_shares": {"Si": 0.0, "O": 0.96, "Hf": 0.04, "P": 0.0, "Ta": 0.0}, "lowest_empty_state_shares": {"Si": 0.0, "O": 0.34, "Hf": 0.16, "P": 0.01, "Ta": 0.48}, "threshold_shift_V": -0.977, "largest_force_left_eV_per_angstrom": 0.12, "dopants": {"P": {"effective_coordination_number": 3.9, "oxygen_bond_angstrom": 1.537, "share_of_its_oxygens_on_Si": 0.17, "share_of_its_oxygens_on_Hf": 0.48}, "Ta": {"effective_coordination_number": 4.9, "oxygen_bond_angstrom": 1.933, "share_of_its_oxygens_on_Si": 0.0, "share_of_its_oxygens_on_Hf": 0.55}}, "Si_O_Si_bridges": 46, "oxygens_on_one_Si": 4, "O_O_bonds": 0}, "structure_from_the_learned_potentials": {"cell_angstrom": [10.5, 10.5, 30.0], "elements": "Si O O O O O O O O O Si O Si O O Si Si Si O O O O Si O O O O O Si O O Si O O O Si Si O O O O O O O O Si O Si O O Si Si Si O Si Si Si Si O O Si O O Si O O O Si O O Si O O O Hf Hf Hf O O Hf Hf O O O O Hf O O O Hf O O Hf O O O Hf O O Hf Hf Hf O Hf O O O O Hf O Hf O O O Hf Hf O O O O Hf O Hf O Hf O O O O Hf O O O O O O O Hf O O O O Hf Hf O O P O O O O P P O P O P O O O O O P O Ta O O O O O O Ta", "tags": "1011111110001011000010010010010011111100010010001011111110001100110001112112111111112222111212121212212112212222211121222121221212221121112112221111111111111111111111111111", "positions_angstrom": [[6.68, 4.21, 11.378], [1.604, 3.578, 8.489], [9.145, 1.548, 9.448], [1.432, 0.405, 12.423], [9.749, 1.896, 12.015], [8.075, 9.733, 9.753], [7.109, 0.012, 12.174], [5.93, 4.618, 10.0], [5.535, 9.419, 10.396], [5.848, 6.997, 8.852], [1.526, 3.075, 6.956], [8.261, 9.441, 5.224], [9.118, 2.555, 10.692], [1.726, 1.472, 6.89], [10.046, 3.81, 10.248], [0.68, 7.488, 10.915], [8.939, 3.014, 5.871], [4.393, 4.19, 6.898], [9.164, 0.213, 7.348], [5.529, 4.785, 5.839], [3.439, 0.4, 10.515], [5.599, 0.946, 6.053], [9.341, 0.075, 5.73], [9.847, 6.963, 11.63], [7.541, 5.536, 7.409], [2.897, 3.779, 6.292], [3.413, 2.264, 12.407], [0.413, 10.182, 5.468], [8.28, 0.438, 8.668], [1.889, 7.05, 11.918], [4.138, 5.215, 8.13], [7.196, 8.347, 5.857], [1.545, 2.149, 10.564], [7.435, 8.012, 11.605], [0.767, 9.086, 10.447], [10.46, 0.847, 12.969], [1.603, 8.595, 9.084], [5.625, 3.76, 12.507], [1.435, 9.415, 7.708], [3.192, 10.084, 5.82], [8.231, 4.339, 5.167], [1.272, 2.527, 16.375], [5.116, 2.912, 7.593], [6.744, 0.899, 8.383], [8.387, 6.662, 9.573], [7.1, 5.345, 5.849], [7.702, 2.66, 6.894], [7.386, 6.855, 8.353], [3.17, 8.538, 9.473], [7.171, 6.848, 5.169], [1.138, 3.597, 10.006], [4.947, 5.764, 9.412], [2.497, 1.268, 11.499], [7.607, 2.956, 11.008], [4.193, 9.776, 9.61], [8.313, 6.736, 11.188], [7.027, 9.416, 10.958], [1.708, 10.411, 6.452], [7.702, 8.119, 7.386], [9.097, 1.572, 5.079], [4.138, 3.546, 13.083], [3.333, 4.944, 12.888], [4.488, 10.1, 8.049], [6.295, 1.896, 7.191], [1.03, 7.055, 9.321], [0.338, 1.616, 14.371], [5.653, 8.899, 5.874], [4.717, 10.113, 6.44], [10.487, 3.394, 6.382], [1.909, 4.737, 10.784], [2.825, 5.771, 11.594], [4.047, 6.226, 10.651], [4.778, 5.99, 24.921], [2.032, 4.349, 18.809], [5.3, 3.044, 18.854], [6.217, 9.493, 23.394], [0.471, 0.969, 20.61], [1.174, 2.63, 21.355], [7.645, 1.499, 14.16], [7.395, 0.663, 20.614], [4.658, 6.945, 20.07], [2.745, 0.903, 15.094], [9.112, 1.843, 20.824], [4.008, 6.898, 18.029], [2.337, 5.992, 24.87], [0.967, 2.492, 23.389], [10.029, 9.492, 24.921], [5.102, 0.743, 23.103], [0.949, 5.686, 21.174], [4.207, 0.616, 20.858], [1.489, 7.319, 18.963], [10.351, 7.742, 23.106], [2.18, 6.354, 17.249], [5.104, 7.741, 23.108], [4.702, 9.517, 15.444], [10.353, 4.243, 23.105], [10.4, 6.086, 19.564], [2.337, 2.493, 24.862], [9.907, 4.119, 19.507], [8.883, 4.241, 24.498], [6.22, 2.492, 23.399], [8.378, 3.762, 20.926], [10.029, 5.992, 24.921], [7.614, 7.588, 20.781], [3.572, 5.749, 21.036], [5.103, 4.241, 23.107], [2.378, 0.74, 22.907], [5.178, 5.082, 16.057], [0.968, 5.993, 23.395], [2.337, 9.496, 24.868], [3.63, 4.24, 24.495], [7.588, 2.495, 24.877], [7.631, 4.238, 22.914], [6.461, 7.526, 19.094], [2.484, 4.182, 20.802], [6.007, 6.369, 17.422], [7.63, 0.747, 22.914], [3.976, 2.711, 20.475], [7.63, 7.742, 22.913], [4.778, 9.491, 24.918], [3.631, 0.74, 24.492], [1.01, 9.553, 21.282], [6.217, 5.991, 23.397], [6.677, 2.531, 21.293], [3.632, 7.74, 24.496], [7.587, 9.495, 24.868], [6.31, 9.597, 21.298], [2.38, 4.244, 22.908], [3.904, 8.89, 20.46], [8.882, 7.741, 24.497], [10.031, 2.491, 24.918], [10.351, 0.741, 23.103], [7.498, 3.407, 19.106], [0.53, 1.904, 18.831], [4.778, 2.489, 24.921], [2.195, 7.861, 15.896], [7.14, 9.532, 14.518], [2.104, 9.087, 19.66], [7.588, 5.993, 24.87], [8.125, 10.307, 18.699], [8.696, 5.904, 20.755], [2.38, 7.742, 22.912], [0.968, 9.492, 23.393], [8.883, 0.742, 24.497], [5.348, 7.949, 13.572], [0.93, 10.423, 16.182], [5.831, 8.6, 14.786], [4.068, 3.072, 17.208], [5.623, 0.979, 19.504], [6.176, 6.317, 21.316], [2.735, 4.83, 16.039], [7.783, 3.67, 17.542], [4.062, 4.051, 16.024], [9.159, 3.196, 17.108], [1.3, 1.264, 15.526], [0.124, 9.89, 18.932], [7.765, 0.165, 13.597], [7.645, 5.43, 11.85], [6.599, 2.883, 17.043], [2.498, 0.608, 19.961], [6.325, 7.739, 15.968], [3.019, 9.68, 17.844], [9.219, 9.397, 19.24], [7.699, 5.196, 17.355], [2.867, 9.588, 16.074], [5.356, 4.998, 18.964], [9.306, 10.214, 13.35], [8.899, 9.503, 20.796], [9.124, 7.86, 19.046], [4.169, 3.258, 14.697], [0.294, 5.544, 17.511], [0.489, 3.471, 17.934]]}, "structure_after_r2SCAN": {"cell_angstrom": [10.5, 10.5, 30.0], "elements": "Si O O O O O O O O O Si O Si O O Si Si Si O O O O Si O O O O O Si O O Si O O O Si Si O O O O O O O O Si O Si O O Si Si Si O Si Si Si Si O O Si O O Si O O O Si O O Si O O O Hf Hf Hf O O Hf Hf O O O O Hf O O O Hf O O Hf O O O Hf O O Hf Hf Hf O Hf O O O O Hf O Hf O O O Hf Hf O O O O Hf O Hf O Hf O O O O Hf O O O O O O O Hf O O O O Hf Hf O O P O O O O P P O P O P O O O O O P O Ta O O O O O O Ta", "tags": "1011111110001011000010010010010011111100010010001011111110001100110001112112111111112222111212121212212112212222211121222121221212221121112112221111111111111111111111111111", "positions_angstrom": [[6.754, 4.219, 11.339], [1.604, 3.578, 8.489], [9.163, 1.522, 9.47], [1.58, 0.437, 12.412], [9.874, 1.924, 12.024], [8.107, 9.693, 9.698], [7.284, 0.038, 12.109], [5.995, 4.609, 9.957], [5.593, 9.411, 10.409], [5.848, 6.997, 8.852], [1.526, 3.075, 6.956], [8.261, 9.441, 5.224], [9.184, 2.542, 10.706], [1.726, 1.472, 6.89], [10.103, 3.796, 10.25], [0.746, 7.503, 10.928], [8.939, 3.014, 5.871], [4.393, 4.19, 6.898], [9.164, 0.213, 7.348], [5.529, 4.785, 5.839], [3.582, 0.48, 10.525], [5.599, 0.946, 6.053], [9.341, 0.075, 5.73], [9.913, 6.946, 11.613], [7.541, 5.536, 7.409], [2.897, 3.779, 6.292], [3.521, 2.322, 12.458], [0.413, 10.182, 5.468], [8.28, 0.438, 8.668], [1.955, 7.076, 11.936], [4.138, 5.215, 8.13], [7.196, 8.347, 5.857], [1.679, 2.196, 10.579], [7.51, 8.015, 11.602], [0.791, 9.105, 10.468], [10.622, 0.892, 12.974], [1.632, 8.63, 9.102], [5.699, 3.818, 12.471], [1.435, 9.415, 7.708], [3.192, 10.084, 5.82], [8.231, 4.339, 5.167], [1.629, 2.689, 16.265], [5.116, 2.912, 7.593], [6.744, 0.899, 8.383], [8.417, 6.676, 9.551], [7.1, 5.345, 5.849], [7.702, 2.66, 6.894], [7.386, 6.855, 8.353], [3.192, 8.598, 9.522], [7.171, 6.848, 5.169], [1.197, 3.617, 10.021], [4.974, 5.746, 9.408], [2.638, 1.33, 11.52], [7.675, 2.95, 11.021], [4.255, 9.804, 9.627], [8.378, 6.742, 11.168], [7.1, 9.408, 10.938], [1.708, 10.411, 6.452], [7.702, 8.119, 7.386], [9.097, 1.572, 5.079], [4.252, 3.608, 13.122], [3.385, 4.969, 12.925], [4.488, 10.1, 8.049], [6.295, 1.896, 7.191], [1.097, 7.08, 9.335], [0.515, 1.642, 14.384], [5.653, 8.899, 5.874], [4.717, 10.113, 6.44], [10.487, 3.394, 6.382], [1.943, 4.778, 10.791], [2.875, 5.782, 11.623], [4.098, 6.204, 10.665], [5.456, 6.189, 24.951], [2.574, 4.59, 18.835], [5.853, 3.178, 18.854], [6.894, 9.692, 23.425], [1.096, 1.187, 20.632], [1.818, 2.83, 21.386], [7.804, 1.495, 14.107], [8.015, 0.863, 20.655], [5.252, 7.13, 20.104], [2.979, 1.008, 14.952], [9.734, 2.057, 20.822], [4.542, 7.046, 18.071], [3.014, 6.191, 24.9], [1.644, 2.691, 23.419], [10.706, 9.69, 24.951], [5.78, 0.942, 23.133], [1.561, 5.858, 21.202], [4.785, 0.823, 20.922], [2.053, 7.522, 19.016], [11.029, 7.941, 23.137], [2.702, 6.546, 17.31], [5.781, 7.94, 23.138], [5.015, 9.676, 15.35], [11.03, 4.442, 23.135], [10.993, 6.272, 19.615], [3.014, 2.691, 24.893], [10.471, 4.308, 19.511], [9.56, 4.439, 24.528], [6.897, 2.69, 23.43], [8.973, 3.969, 20.924], [10.706, 6.19, 24.951], [8.208, 7.8, 20.779], [4.189, 5.946, 21.092], [5.78, 4.439, 23.137], [3.056, 0.938, 22.938], [5.645, 5.147, 16.068], [1.645, 6.191, 23.425], [3.014, 9.694, 24.898], [4.308, 4.438, 24.526], [8.265, 2.693, 24.907], [8.308, 4.436, 22.944], [7.052, 7.632, 19.069], [3.096, 4.391, 20.818], [6.494, 6.479, 17.428], [8.308, 0.946, 22.944], [4.572, 2.905, 20.505], [8.307, 7.94, 22.943], [5.455, 9.69, 24.949], [4.308, 0.939, 24.523], [1.653, 9.77, 21.307], [6.894, 6.189, 23.427], [7.302, 2.726, 21.332], [4.309, 7.939, 24.527], [8.265, 9.694, 24.898], [6.969, 9.755, 21.321], [3.058, 4.442, 22.939], [4.513, 9.08, 20.46], [9.559, 7.94, 24.527], [10.708, 2.689, 24.948], [11.029, 0.94, 23.133], [8.04, 3.598, 19.129], [1.201, 2.14, 18.847], [5.455, 2.688, 24.952], [2.595, 8.018, 15.922], [7.391, 9.489, 14.397], [2.712, 9.295, 19.666], [8.265, 6.192, 24.9], [8.734, 10.505, 18.75], [9.304, 6.114, 20.797], [3.057, 7.94, 22.943], [1.645, 9.691, 23.423], [9.56, 0.94, 24.528], [5.52, 7.908, 13.62], [1.268, 10.586, 16.25], [6.058, 8.64, 14.763], [4.563, 3.157, 17.232], [6.22, 1.165, 19.579], [6.795, 6.531, 21.333], [3.19, 4.958, 16.146], [8.318, 3.831, 17.561], [4.499, 4.154, 16.067], [9.699, 3.355, 17.154], [1.576, 1.384, 15.487], [0.733, 10.113, 18.966], [7.954, 0.172, 13.53], [7.717, 5.431, 11.815], [7.154, 3.012, 17.064], [3.118, 0.807, 19.967], [6.589, 7.856, 15.971], [3.5, 9.889, 17.803], [9.84, 9.61, 19.289], [8.203, 5.342, 17.319], [3.203, 9.761, 16.051], [5.87, 5.129, 18.979], [9.492, 10.229, 13.302], [9.538, 9.72, 20.842], [9.735, 8.078, 19.089], [4.458, 3.366, 14.726], [0.826, 5.747, 17.552], [1.048, 3.678, 17.919]]}, "run_times": ["melt and quench of 2 cells with the learned potential PET-MAD, 64 runs (172 atoms): 2,113 to 5,304 s each on 4 vCPUs (AMD EPYC, Intel Xeon).", "r²SCAN relaxation, 128 runs (172 atoms): 117 to 1,075 s each on 16 vCPUs (AMD EPYC, Intel Xeon).", "HSE06 single point, 4 runs (172 atoms): 440 to 732 s each on 16 vCPUs (AMD EPYC, Intel Xeon)."]}